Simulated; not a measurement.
{"formula": "CaAg5In2", "space_group": "Immm", "property": "plasma frequency and Fermi velocity", "method": {"name": "r²SCAN", "program": "The DFT code and BoltzTraP2 26.3.1", "known_error": "In our tests on 28 metals, its plasma frequencies missed the measured ones by 13% in the median and were mostly too high, most of all in the magnets Fe and FeSn, at 1.7 and 2.6 times the measured."}, "notes": ["BoltzTraP2 interpolated the bands from 1319 irreducible k-points. The sums over the Fermi surface are at 300 K, without spin–orbit coupling. The plasma frequency is Drude's, unscreened. All electrons are taken to have one mean free path λ, which isn't calculated. Correlations that make electrons heavier are left out."], "values": {"plasma_frequency_eV": 5.97, "rms_fermi_velocity_1e5_m_per_s": 8.66, "resistivity_times_mean_free_path_1e-16_ohm_m2": 12.9, "lowest_plasma_frequency_eV": 5.78, "highest_plasma_frequency_eV": 6.32, "resistivity_times_mean_free_path_along_best_axis_1e-16_ohm_m2": 11.4, "resistivity_times_mean_free_path_along_worst_axis_1e-16_ohm_m2": 14.2}, "structure": {"cell": {"a": 3.883, "b": 7.768, "c": 11.531}, "sites": [["Ca", "2a", 0, 0, 0], ["Ag", "2d", 0.5, 0, 0.5], ["Ag", "8l", 0, 0.1946, 0.3759], ["In", "4j", 0.5, 0, 0.2436]], "relaxed_in": "r²SCAN", "starting_structure": "a calculated one from the Alexandria database"}, "ground_state": {"method": "r²SCAN", "program": "dft", "energy_above_hull_meV_per_atom": 96, "magnetic_order": "none"}, "notes_on_the_results": {"notes": ["The plasma frequency is 6.32 eV along b, 5.78 along c and 5.78 along a, with a root mean square of 5.97. On their own k-mesh, these sums have 0.39 states per eV and atom at the Fermi level.", "The resistivity times λ is 11.4 × 10⁻¹⁶ Ω m² along b, 13.6 along c and 14.2 along a, with a harmonic mean of 12.9."]}, "run_times": {"this_property": ["r²SCAN single point with band energies (8 atoms, 288 k-points, bands at 76 k-points): 42 s on 4 vCPUs (Intel Xeon).", "r²SCAN single point with band energies, 7 runs (8 atoms, 288 k-points): from 10 s (bands at 192 k-points) to 14 s (bands at 320 k-points) on 16 vCPUs (AMD EPYC), summing to 86 s.", "BoltzTraP2, band interpolation and Boltzmann transport, 4 runs (8 atoms, 6 bands): from 9 s (76 irreducible k-points) to 15 s (1,319 irreducible k-points) on 4 vCPUs (AMD EPYC), summing to 47 s.", "Together these used 29 vCPU-minutes."]}}